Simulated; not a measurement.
{"material": "amorphous SiO₂/largely crystalline HfO₂ with an oxide layer of 50% Ta and 50% V", "family": "dipole layers between amorphous silica and largely crystalline hafnia", "design": {"dopant": "Ta", "codopant": "V", "share": 50}, "added_cations_1e14_per_cm2": {"Ta": 3.63, "V": 3.63}, "method": "Learned potentials made this structure. NEP89 quenched the two films, and PET-MAD relaxed them, and then, with every mass set to 25 u, melted the middle of the stack at 5000 K, held it at 3200 K for 4.5 ps, cooled it to 1400 K in 9 ps and then to 100 K, and relaxed it. r²SCAN at 500 eV (PAW, Γ point, dipole correction) then relaxed it for up to 12 steps, towards 0.12 eV/Å. Atoms tagged 0 stayed where the potentials put them, and those tagged 2 moved as one body. The undoped stacks' and crystalline oxides' values were calculated beforehand in the DFT code, with the same PAW files. A threshold shift is the vacuum step of a blank, which is the same stack with a layer of HfO₂, less this stack's.", "check_against_measurements": "This method missed its check: for six elements, differences between mean shifts were 0.32 V off, where 0.25 was allowed and predicting no change gives 0.44. That supports a large change's direction, and not its size. The other quantities are unchecked. No measured shift was compared for V.", "limits": "There is no silicon channel, gate metal or fixed charge, and the layer was put at the interface by hand. The potentials have no explicit long-range electrostatics. PET-MAD's energies favour large dipoles more than r²SCAN's do, so it probably exaggerates differences between layers. The slab's free faces can set its gap. The melt's height is fixed by an assumed volume for each oxide, which the added thickness mostly repeats.", "note": "This is one small glass. Its step scatters from glass to glass by 0.6 to 1.2 V, depending on the layer, so only the mean of many is a prediction. A state's shares are as the DFT code divides it among the atoms, and another division would give other shares.", "zero_of_the_shifts": "The blank only adds HfO₂ to HfO₂, which should shift nothing, yet its vacuum step lies 0.26 ± 0.05 V from that of the stack with no layer, for an unknown cause. So the zero of these shifts is unsure by about that much, and those from the blank were mostly more negative than the measured ones.", "threshold_shift_of_all_cells_V": {"mean": -0.324, "standard_error": 0.056, "cells": 124, "mean_from_the_stack_with_no_layer": -0.07}, "r2SCAN": {"vacuum_step_hafnia_less_silica_eV": -0.929, "slab_gap_eV": 1.711, "highest_filled_state_shares": {"O": 0.96, "Si": 0.0, "Hf": 0.04, "V": 0.0, "Ta": 0.0}, "lowest_empty_state_shares": {"O": 0.22, "Si": 0.0, "Hf": 0.03, "V": 0.74, "Ta": 0.0}, "threshold_shift_V": -0.533, "largest_force_left_eV_per_angstrom": 0.059, "dopants": {"Ta": {"effective_coordination_number": 4.83, "oxygen_bond_angstrom": 1.924, "share_of_its_oxygens_on_Si": 0.2, "share_of_its_oxygens_on_Hf": 0.6}, "V": {"effective_coordination_number": 3.97, "oxygen_bond_angstrom": 1.733, "share_of_its_oxygens_on_Si": 0.06, "share_of_its_oxygens_on_Hf": 0.76}}, "Si_O_Si_bridges": 45, "oxygens_on_one_Si": 6, "O_O_bonds": 0}, "structure_from_the_learned_potentials": {"cell_angstrom": [10.5, 10.5, 30.0], "elements": "O Si O O O O O O O O O O O Si Si Si O O Si Si O O O O Si Si O Si Si O Si O Si O O O O Si O Si Si O O O Si O O O O O Si O O O O O O O Si O Si O Si O O Si Si Si Si O O O Hf O O Hf Hf O O O O O O O O O O O O Hf O O O Hf O Hf O O O O O O Hf O Hf O O Hf Hf Hf O O Hf O O O Hf Hf O O O O Hf O Hf Hf O Hf O Hf O Hf O O Hf Hf O O O Hf O O O Hf O O V Ta Ta Ta O O O O O O O Ta V O O O O V V O O O O O O O", "tags": "0110011100010000110011011111000110010011100000101001011000011110001100111112112222211121222111121121222111221121222211221121212211222112221112121111111111111111111111111111", "positions_angstrom": [[9.02, 7.674, 6.134], [8.79, 8.487, 12.271], [3.794, 8.125, 10.49], [6.569, 7.898, 8.744], [5.704, 0.952, 7.785], [3.057, 10.091, 12.09], [6.008, 6.256, 13.269], [1.303, 1.463, 12.519], [7.184, 9.766, 6.196], [5.627, 4.313, 5.568], [6.888, 3.154, 7.452], [9.609, 2.97, 12.369], [9.786, 10.264, 6.093], [10.114, 6.482, 6.472], [3.222, 9.884, 6.414], [6.782, 3.162, 5.824], [7.117, 0.839, 16.667], [1.484, 6.948, 10.766], [4.653, 4.762, 6.833], [9.652, 3.538, 6.108], [5.83, 6.078, 10.544], [1.722, 9.425, 9.712], [3.261, 10.345, 7.966], [5.54, 2.621, 9.858], [6.311, 5.373, 11.939], [2.317, 7.921, 9.784], [2.502, 1.425, 10.154], [0.715, 6.863, 12.15], [9.175, 4.836, 8.73], [6.327, 1.685, 5.334], [5.993, 0.391, 6.261], [7.146, 10.254, 10.001], [2.674, 1.122, 11.763], [0.166, 2.249, 5.967], [3.303, 5.57, 6.409], [10.309, 5.555, 12.277], [5.41, 5.811, 7.799], [2.508, 6.942, 6.826], [5.629, 9.516, 11.932], [5.367, 2.541, 11.479], [7.722, 8.846, 9.428], [2.224, 7.022, 8.418], [3.272, 8.268, 6.333], [9.987, 6.098, 8.064], [8.67, 9.215, 6.624], [1.891, 0.118, 5.792], [8.351, 8.041, 10.728], [4.352, 3.371, 7.67], [6.53, 1.511, 11.957], [10.084, 5.055, 5.661], [0.534, 0.724, 6.496], [7.858, 4.935, 11.886], [1.067, 7.062, 6.114], [3.952, 2.042, 12.086], [5.49, 3.997, 12.117], [8.748, 9.251, 8.246], [8.274, 3.358, 5.252], [9.363, 3.619, 7.691], [5.638, 2.512, 8.258], [1.818, 6.553, 13.333], [6.879, 10.486, 11.587], [4.051, 7.927, 13.164], [9.355, 4.41, 11.681], [4.597, 10.316, 5.694], [0.81, 0.624, 8.125], [6.348, 6.304, 8.999], [0.056, 2.08, 13.346], [4.141, 8.902, 11.882], [2.168, 0.381, 9.015], [7.698, 5.417, 8.994], [8.217, 10.012, 12.373], [9.739, 4.282, 10.121], [8.863, 7.4, 15.423], [9.535, 6.9, 17.597], [7.349, 0.871, 20.072], [1.996, 0.783, 24.315], [3.61, 7.418, 19.476], [6.524, 3.609, 16.857], [3.745, 7.182, 24.747], [3.745, 9.989, 24.688], [7.244, 9.991, 24.695], [7.247, 1.932, 24.746], [3.746, 4.74, 24.693], [5.624, 3.497, 19.065], [3.322, 10.101, 16.768], [10.467, 3.549, 20.999], [8.986, 4.786, 22.739], [0.714, 0.809, 16.287], [8.994, 7.508, 22.931], [8.995, 0.786, 24.318], [5.494, 10.034, 22.734], [3.721, 0.831, 20.665], [0.258, 8.801, 21.034], [5.438, 10.069, 20.498], [2.096, 8.793, 19.32], [1.996, 6.034, 24.32], [4.124, 6.277, 20.899], [3.219, 7.391, 15.569], [8.984, 10.035, 22.733], [7.314, 4.039, 21.166], [7.243, 4.742, 24.701], [5.494, 4.786, 22.738], [5.497, 0.784, 24.319], [4.919, 5.441, 15.667], [5.492, 4.907, 20.621], [4.833, 8.925, 18.853], [3.745, 1.93, 24.745], [0.246, 3.37, 23.219], [0.147, 2.391, 19.221], [2.219, 4.745, 17.896], [1.993, 4.782, 22.737], [6.987, 8.942, 17.846], [3.747, 8.62, 23.216], [1.996, 2.255, 22.928], [5.496, 7.507, 22.934], [1.993, 10.03, 22.732], [0.261, 7.762, 19.109], [7.216, 2.074, 18.354], [0.243, 9.99, 24.685], [0.246, 7.182, 24.745], [8.748, 3.406, 19.214], [6.64, 6.233, 19.36], [0.246, 8.619, 23.215], [8.916, 8.602, 19.316], [7.246, 3.375, 23.222], [8.831, 10.077, 20.648], [7.247, 7.184, 24.748], [3.746, 3.371, 23.219], [0.392, 3.742, 17.556], [3.87, 2.382, 19.4], [0.247, 1.931, 24.744], [8.994, 6.036, 24.322], [5.498, 2.258, 22.933], [5.31, 0.98, 18.557], [5.484, 9.946, 17.112], [5.496, 6.035, 24.323], [8.996, 2.259, 22.931], [0.244, 4.74, 24.69], [4.142, 5.688, 18.205], [1.927, 10.229, 20.671], [4.085, 3.463, 21.046], [1.995, 7.504, 22.93], [1.746, 6.343, 18.962], [7.245, 8.624, 23.219], [9.684, 1.018, 14.2], [10.407, 8.256, 12.345], [1.737, 6.76, 15.04], [7.72, 7.296, 18.274], [9.142, 0.722, 16.067], [4.989, 7.166, 14.625], [0.471, 7.767, 15.28], [7.264, 6.773, 16.481], [0.636, 9.052, 17.507], [1.559, 5.276, 15.975], [8.899, 9.423, 15.841], [8.245, 7.69, 13.558], [9.28, 1.217, 18.042], [10.234, 4.003, 15.753], [5.113, 4.458, 17.086], [3.741, 3.363, 17.213], [5.62, 8.69, 15.424], [9.437, 5.979, 20.136], [2.064, 3.354, 19.32], [9.003, 4.481, 20.693], [1.703, 10.353, 17.299], [0.068, 0.826, 20.558], [9.425, 5.48, 15.052], [8.89, 2.775, 15.924], [0.717, 3.152, 14.401], [7.097, 9.002, 21.121], [3.791, 8.868, 21.124], [1.846, 0.925, 18.746]]}, "structure_after_r2SCAN": {"cell_angstrom": [10.5, 10.5, 30.0], "elements": "O Si O O O O O O O O O O O Si Si Si O O Si Si O O O O Si Si O Si Si O Si O Si O O O O Si O Si Si O O O Si O O O O O Si O O O O O O O Si O Si O Si O O Si Si Si Si O O O Hf O O Hf Hf O O O O O O O O O O O O Hf O O O Hf O Hf O O O O O O Hf O Hf O O Hf Hf Hf O O Hf O O O Hf Hf O O O O Hf O Hf Hf O Hf O Hf O Hf O O Hf Hf O O O Hf O O O Hf O O V Ta Ta Ta O O O O O O O Ta V O O O O V V O O O O O O O", "tags": "0110011100010000110011011111000110010011100000101001011000011110001100111112112222211121222111121121222111221121222211221121212211222112221112121111111111111111111111111111", "positions_angstrom": [[9.02, 7.674, 6.134], [8.808, 8.584, 12.261], [3.806, 8.167, 10.481], [6.569, 7.898, 8.744], [5.704, 0.952, 7.785], [3.079, 10.153, 12.069], [6.085, 6.37, 13.244], [1.341, 1.547, 12.494], [7.184, 9.766, 6.196], [5.627, 4.313, 5.568], [6.888, 3.154, 7.452], [9.639, 3.068, 12.352], [9.786, 10.264, 6.093], [10.114, 6.482, 6.472], [3.222, 9.884, 6.414], [6.782, 3.162, 5.824], [7.277, 1.085, 16.612], [1.489, 6.974, 10.747], [4.653, 4.762, 6.833], [9.652, 3.538, 6.108], [5.823, 6.1, 10.537], [1.721, 9.434, 9.712], [3.261, 10.345, 7.966], [5.554, 2.67, 9.853], [6.335, 5.441, 11.942], [2.333, 7.937, 9.774], [2.523, 1.444, 10.128], [0.728, 6.953, 12.134], [9.175, 4.836, 8.73], [6.327, 1.685, 5.334], [5.993, 0.391, 6.261], [7.163, 10.304, 9.954], [2.706, 1.183, 11.74], [0.166, 2.249, 5.967], [3.303, 5.57, 6.409], [10.32, 5.651, 12.288], [5.41, 5.811, 7.799], [2.508, 6.942, 6.826], [5.653, 9.611, 11.872], [5.397, 2.614, 11.476], [7.71, 8.866, 9.423], [2.224, 7.022, 8.418], [3.272, 8.268, 6.333], [9.987, 6.098, 8.064], [8.67, 9.215, 6.624], [1.891, 0.118, 5.792], [8.324, 8.087, 10.748], [4.352, 3.371, 7.67], [6.571, 1.59, 11.931], [10.084, 5.055, 5.661], [0.534, 0.724, 6.496], [7.883, 5.013, 11.862], [1.067, 7.062, 6.114], [3.98, 2.105, 12.063], [5.527, 4.058, 12.139], [8.748, 9.251, 8.246], [8.274, 3.358, 5.252], [9.363, 3.619, 7.691], [5.638, 2.512, 8.258], [1.862, 6.717, 13.301], [6.912, 10.569, 11.536], [4.138, 8.035, 13.152], [9.382, 4.504, 11.671], [4.597, 10.316, 5.694], [0.81, 0.624, 8.125], [6.348, 6.304, 8.999], [0.127, 2.226, 13.319], [4.174, 8.976, 11.85], [2.168, 0.381, 9.015], [7.698, 5.417, 8.994], [8.254, 10.116, 12.322], [9.775, 4.336, 10.12], [9.014, 7.625, 15.458], [9.714, 7.237, 17.565], [7.522, 1.203, 20.046], [2.167, 1.116, 24.266], [3.755, 7.691, 19.44], [6.666, 3.794, 16.784], [3.916, 7.515, 24.698], [3.916, 10.322, 24.639], [7.415, 10.324, 24.646], [7.418, 2.266, 24.697], [3.917, 5.073, 24.644], [5.801, 3.834, 18.993], [3.505, 10.474, 16.648], [10.618, 3.905, 20.935], [9.157, 5.12, 22.69], [0.837, 1.136, 16.214], [9.165, 7.841, 22.882], [9.166, 1.119, 24.269], [5.665, 10.368, 22.685], [3.88, 1.131, 20.606], [0.383, 9.135, 21.001], [5.596, 10.349, 20.433], [2.239, 9.038, 19.381], [2.167, 6.367, 24.271], [4.247, 6.584, 20.895], [3.361, 7.624, 15.526], [9.156, 10.368, 22.684], [7.476, 4.362, 21.103], [7.414, 5.075, 24.652], [5.666, 5.119, 22.689], [5.668, 1.118, 24.27], [5.102, 5.71, 15.715], [5.624, 5.243, 20.586], [4.907, 9.235, 18.765], [3.916, 2.263, 24.696], [0.417, 3.704, 23.17], [0.302, 2.704, 19.187], [2.384, 5.018, 17.857], [2.164, 5.115, 22.688], [7.097, 9.223, 17.862], [3.918, 8.953, 23.168], [2.167, 2.589, 22.879], [5.667, 7.84, 22.885], [2.164, 10.364, 22.683], [0.431, 8.068, 19.068], [7.394, 2.352, 18.312], [0.414, 10.323, 24.636], [0.417, 7.515, 24.696], [8.91, 3.721, 19.152], [6.736, 6.588, 19.366], [0.417, 8.952, 23.166], [9.11, 8.964, 19.238], [7.417, 3.709, 23.173], [9.003, 10.403, 20.607], [7.418, 7.517, 24.699], [3.917, 3.704, 23.17], [0.573, 3.979, 17.496], [4.046, 2.674, 19.357], [0.418, 2.264, 24.695], [9.165, 6.369, 24.274], [5.669, 2.591, 22.884], [5.498, 1.277, 18.517], [5.618, 10.221, 17.054], [5.668, 6.368, 24.274], [9.167, 2.592, 22.882], [0.415, 5.073, 24.642], [4.289, 5.93, 18.218], [2.086, 10.542, 20.63], [4.261, 3.766, 20.987], [2.166, 7.838, 22.881], [1.888, 6.626, 18.882], [7.416, 8.958, 23.17], [9.739, 1.186, 14.18], [10.426, 8.351, 12.3], [1.877, 6.987, 15.0], [7.888, 7.61, 18.308], [9.245, 0.952, 16.054], [5.148, 7.367, 14.617], [0.64, 8.014, 15.28], [7.43, 7.014, 16.539], [0.918, 9.36, 17.471], [1.748, 5.489, 15.921], [9.079, 9.635, 15.89], [8.3, 7.858, 13.601], [9.421, 1.496, 18.018], [10.42, 4.214, 15.694], [5.292, 4.674, 17.107], [3.907, 3.609, 17.178], [5.77, 8.914, 15.396], [9.494, 6.324, 20.043], [2.228, 3.63, 19.285], [9.137, 4.805, 20.632], [1.884, 10.708, 17.186], [0.249, 1.158, 20.52], [9.628, 5.73, 15.072], [9.056, 3.025, 15.885], [0.828, 3.339, 14.3], [7.274, 9.318, 21.057], [4.001, 9.174, 21.078], [2.01, 1.195, 18.677]]}, "run_times": ["melt and quench of 2 cells with the learned potential PET-MAD, 64 runs (172 atoms): 1,992 to 7,139 s each on 4 vCPUs (AMD EPYC, Intel Xeon).", "r²SCAN relaxation, 128 runs (172 atoms): 123 to 1,000 s each on 16 vCPUs (AMD EPYC, Intel Xeon).", "HSE06 single point, 4 runs (172 atoms): 624 to 1,039 s each on 16 vCPUs (AMD EPYC, Intel Xeon)."]}